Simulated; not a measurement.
{"formula": "RbSr2CoO4", "space_group": "Cmcm", "property": "refractive index and optical absorption", "method": {"name": "r²SCAN+U by independent particles, moved to HSE06's gap, without excitons, local fields, phonons or spin–orbit coupling", "program": "dft", "known_error": "We have no test on magnets, and in our tests on 54 other crystals with direct gaps over 1.2 eV, it missed the refractive index measured below the gap by 3% on average."}, "notes": ["In a magnet one shift for all transitions is crude, and those within an ion's own shell, which colour many such crystals, are missing.", "The onsets share the error of HSE06's gap. In our tests on 44 magnetic insulators of 3d metals, HSE06 missed the measured gap, mostly an edge of absorption, by 0.7 eV on average, and was usually too wide.", "The remaining notes are on the crystal's structure and ground state.", "In our tests on oxides, the gap in r²SCAN with a U missed measured ones by 0.5 eV on average, and was about as often too wide as too narrow.", "r²SCAN+U can choose the wrong magnetic order, or give one to a crystal that really has none."], "caution": "Some of these results are doubtful; see the notes after them.", "values": {"refractive_index_at_long_wavelengths": 1.83, "electronic_permittivity": 3.36, "refractive_index_at_589_nm": 1.89, "refractive_index_at_589_nm_by_polarisation": {"along a": 1.87, "along b": 1.82, "along c": 1.96}, "birefringence_at_long_wavelengths": 0.113, "birefringence_at_589_nm": 0.14, "abbe_number": 19, "onset_of_direct_absorption_at_1_per_μm_eV": 3.45, "onset_above_band_gap_eV": 0.39, "onset_of_direct_absorption_at_10_per_μm_eV": 4.27, "direct_absorption_at_589_nm_per_μm": 0, "efficiency_of_an_ideal_solar_cell_0.5_μm_thick_by_direct_absorption_percent": 2.0}, "structure": {"cell": {"a": 3.539, "b": 12.776, "c": 12.348}, "sites": [["Rb", "4c", 0, 0.0791, 0.25], ["Sr", "8f", 0, 0.3717, 0.0405], ["Co", "4c", 0, 0.8079, 0.25], ["O", "4a", 0, 0, 0], ["O", "4c", 0, 0.384, 0.25], ["O", "8f", 0, 0.2538, 0.619]], "relaxed_in": "r²SCAN+U (U = 2.3 eV on Co)", "starting_structure": "a calculated one from the Alexandria database"}, "ground_state": {"method": "r²SCAN+U", "program": "dft", "energy_above_hull_meV_per_atom": 21, "magnetic_order": "antiferromagnetic"}, "notes_on_the_results": {"notes": ["Every transition is moved up by 1.42 eV, which makes the least direct gap 3.11 eV, as in HSE06. The band gap in HSE06 is 3.06 eV, and without phonons nothing is absorbed between the two.", "The transition across r²SCAN+U's least direct gap is forbidden or nearly so: its Kane energy 2|p|²/m is under 0.01 eV. The first transition at that point whose mean Kane energy is 1 eV or more lies 2.85 eV higher.", "Direct absorption that is under 1 per μm, but can still matter in a thick piece, begins at the least direct gap of 3.11 eV.", "Some polarisation reaches 1 per μm at 3.25 eV, and at 3.48 eV all of them do, a spread of 0.23 eV. By axis, it is first reached at 3.46 eV along a, 3.48 eV along b and 3.25 eV along c. In between, the strongest absorption falls back to 0.80 per μm, at 3.42 eV.", "Up to 10 eV, the mean ε₂, smoothed by 0.1 eV, has 7 peaks, of which the lowest in energy and the most prominent are 0.76 at 3.6 eV, 2.0 at 4.5 eV, 2.0 at 5.2 eV and 2.6 at 6.7 eV.", "Sunlight (AM1.5G) offers 1.5 mA/cm² above the band gap of 3.06 eV, of which a film 500 nm thick on a mirror, with no reflection at its front, absorbs 0.8 by direct transitions. With only the radiative loss of a perfect absorber with that gap, a film's efficiency would be 2.0%.", "The order of its spins splits polarisations that the given structure makes alike, so the spread of the onsets is unsure, and the birefringence may owe something to that order."]}, "run_times": {"this_property": ["HSE06 single point with band energies (32 atoms, 12 k-points, bands at 7 k-points, spin-polarised): 43 s on 16 vCPUs (AMD EPYC).", "r²SCAN+U single point with independent-particle optics (32 atoms, 96 k-points, 311 bands, k·p interpolation between the k-points, spin-polarised): 2.7 min on 16 vCPUs (AMD EPYC).", "r²SCAN+U single point with independent-particle optics (32 atoms, 96 k-points, 1 k-point for the optics, 109 empty bands, spin-polarised): 1.9 min on 16 vCPUs (Intel Xeon).", "Together these used 85 vCPU-minutes."]}}